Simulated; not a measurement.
{"material": "amorphous SiO₂/largely crystalline HfO₂ with an oxide layer of 50% Gd and 50% Ti", "family": "dipole layers between amorphous silica and largely crystalline hafnia", "design": {"dopant": "Gd", "codopant": "Ti", "share": 50}, "added_cations_1e14_per_cm2": {"Gd": 3.63, "Ti": 3.63}, "method": "Learned potentials made this structure. NEP89 quenched the two films, and PET-MAD relaxed them, and then, with every mass set to 25 u, melted the middle of the stack at 5000 K, held it at 3200 K for 4.5 ps, cooled it to 1400 K in 9 ps and then to 100 K, and relaxed it. r²SCAN in VASP at 420 eV (PAW, Γ point, dipole correction) then relaxed it for up to 12 steps, towards 0.12 eV/Å. Atoms tagged 0 stayed where the potentials put them, and those tagged 2 moved as one body. A threshold shift is the vacuum step of a blank, which is the same stack with a layer of HfO₂, less this stack's. The learned potential is poor for open 4f shells, so it melted Y in place of Gd, and only the DFT relaxation tells the two apart. There Gd is trivalent, with its 4f electrons held in the core, so their levels are left out of the gap. Our DFT code has no PAW file of Eu, Gd or Yb with 4f in the core, so VASP calculated these cells. The undoped ones are our DFT code's.", "check_against_measurements": "This method missed its check: for six elements, differences between mean shifts were 0.32 V off, where 0.25 was allowed and predicting no change gives 0.44. That supports a large change's direction, and not its size. The other quantities are unchecked. Measured with Gd alone, in other stacks: about −0.35 V from a cap of unknown dose, though +0.11 V without the gate's silicon overlayer (Caraveo-Frescas et al., Applied Physics Letters, 2012). Measured with Ti alone, in other stacks: about +0.25 V for 1 nm of its oxide (Maeng et al., Applied Physics Letters 96, 082905, 2010).", "limits": "There is no silicon channel, gate metal or fixed charge, and the layer was put at the interface by hand. The potentials have no explicit long-range electrostatics. PET-MAD's energies favour large dipoles more than r²SCAN's do, so it probably exaggerates differences between layers. The slab's free faces can set its gap. The melt's height is fixed by an assumed volume for each oxide, which the added thickness mostly repeats.", "note": "This is one small glass. Its step scatters from glass to glass by 0.6 to 1.2 V, depending on the layer, so only the mean of many is a prediction. A state's shares are of its weight inside VASP's PAW spheres, and another division would give other shares.", "zero_of_the_shifts": "The blank only adds HfO₂ to HfO₂, which should shift nothing, yet its vacuum step lies 0.26 ± 0.05 V from that of the stack with no layer, for an unknown cause. So the zero of these shifts is unsure by about that much, and those from the blank were mostly more negative than the measured ones.", "threshold_shift_of_all_cells_V": {"mean": -0.309, "standard_error": 0.072, "cells": 126, "mean_from_the_stack_with_no_layer": -0.04}, "r2SCAN": {"vacuum_step_hafnia_less_silica_eV": -2.038, "slab_gap_eV": 3.068, "highest_filled_state_shares": {"O": 0.84, "Si": 0.0, "Hf": 0.0, "Gd": 0.16, "Ti": 0.0}, "lowest_empty_state_shares": {"O": 0.1, "Si": 0.0, "Hf": 0.05, "Gd": 0.0, "Ti": 0.84}, "threshold_shift_V": 0.114, "largest_force_left_eV_per_angstrom": 0.183, "dopants": {"Gd": {"effective_coordination_number": 5.15, "oxygen_bond_angstrom": 2.269, "share_of_its_oxygens_on_Si": 0.29, "share_of_its_oxygens_on_Hf": 0.65}, "Ti": {"effective_coordination_number": 4.1, "oxygen_bond_angstrom": 1.854, "share_of_its_oxygens_on_Si": 0.24, "share_of_its_oxygens_on_Hf": 0.65}}, "Si_O_Si_bridges": 44, "oxygens_on_one_Si": 8, "O_O_bonds": 0}, "structure_from_the_learned_potentials": {"cell_angstrom": [10.5, 10.5, 29.0], "elements": "O O O O O Si O Si O O O O Si O Si O Si O Si O O O O Si O Si Si Si O Si O O O Si O Si Si O Si Si O O Si O O Si O Si O O O O O O O Si Si O O O O Si O O O O O O Si O O Si O O O O Hf O Hf Hf Hf Hf O O O O O O O Hf O O O O O O Hf O Hf Hf O O O O O O Hf O O O O Hf O Hf O O O Hf O Hf O O O O Hf O O O O O Hf Hf Hf O O Hf Hf O O Hf O Hf Hf Hf O Gd O O O Gd Ti O O Ti O Gd O Gd O O O Ti O O O Ti", "tags": "1110100010101001100111111110100100011111110100100011001110100000010000101121112222212122212111212212111121221121212122222211221222121111121121121111111111111111111111", "positions_angstrom": [[3.52, 1.187, 12.611], [2.762, 7.508, 9.784], [5.177, 8.842, 12.734], [7.817, 4.798, 7.971], [10.212, 4.018, 12.067], [1.522, 1.25, 6.22], [5.402, 3.393, 7.714], [4.64, 0.647, 6.351], [0.246, 10.462, 18.12], [2.52, 8.545, 5.4], [3.91, 4.902, 9.676], [1.077, 5.396, 6.7], [4.407, 0.409, 9.402], [9.558, 6.74, 7.932], [8.636, 4.002, 6.814], [9.761, 0.958, 9.563], [1.93, 1.087, 12.911], [3.071, 0.876, 6.106], [10.462, 2.067, 8.573], [1.849, 0.304, 14.333], [9.654, 10.1, 14.645], [7.954, 7.029, 9.79], [5.979, 0.866, 12.075], [0.26, 4.33, 10.566], [1.018, 0.456, 11.693], [2.954, 6.005, 10.456], [4.75, 1.925, 11.832], [1.106, 8.886, 6.117], [5.848, 6.048, 13.248], [4.436, 5.568, 5.719], [0.708, 10.421, 5.657], [0.682, 3.029, 9.709], [4.964, 9.688, 5.717], [10.241, 6.297, 6.512], [1.336, 2.779, 5.614], [8.564, 7.997, 11.001], [4.623, 4.999, 12.915], [8.997, 0.556, 12.125], [8.929, 0.747, 13.723], [10.053, 0.118, 10.962], [3.925, 4.73, 14.366], [9.444, 4.91, 9.894], [2.011, 4.146, 6.246], [9.8, 9.053, 10.599], [1.316, 8.785, 7.744], [4.153, 4.334, 8.198], [7.479, 0.883, 14.403], [5.995, 3.208, 6.189], [0.04, 7.7, 5.734], [4.352, 5.691, 7.339], [1.461, 5.393, 10.578], [9.042, 7.042, 12.176], [7.597, 3.036, 6.084], [9.241, 5.176, 5.845], [2.921, 10.228, 9.294], [0.143, 3.358, 13.46], [5.969, 9.751, 11.649], [9.753, 3.099, 7.555], [7.383, 9.033, 11.433], [5.626, 4.54, 5.324], [3.855, 8.33, 7.639], [4.02, 8.399, 6.009], [4.667, 7.1, 5.273], [5.421, 1.825, 5.585], [1.115, 1.322, 7.765], [5.27, 9.796, 10.182], [2.792, 3.655, 7.6], [5.012, 0.698, 7.935], [2.661, 8.774, 8.661], [3.067, 4.83, 5.205], [4.975, 3.483, 12.285], [8.626, 5.834, 8.9], [2.158, 0.371, 20.092], [7.51, 2.822, 18.049], [2.181, 2.072, 23.794], [2.094, 5.263, 20.115], [4.047, 9.555, 19.636], [5.775, 8.351, 19.826], [7.431, 8.47, 23.367], [2.18, 5.883, 22.272], [0.431, 8.471, 23.37], [0.431, 3.219, 23.369], [7.431, 6.997, 21.979], [7.392, 5.646, 18.118], [0.43, 9.721, 21.785], [0.184, 4.542, 14.575], [0.432, 1.748, 21.979], [5.682, 7.325, 23.793], [0.431, 4.471, 21.787], [5.746, 6.97, 18.236], [9.179, 9.764, 23.74], [3.926, 5.862, 18.128], [1.993, 9.176, 16.455], [7.465, 8.2, 17.772], [9.18, 2.072, 23.793], [9.174, 0.314, 20.167], [3.932, 8.47, 23.37], [7.43, 1.747, 21.979], [5.683, 1.708, 18.348], [5.68, 5.883, 22.271], [5.162, 3.706, 16.811], [9.061, 3.151, 19.975], [5.7, 5.731, 20.076], [2.369, 8.366, 19.611], [2.18, 7.323, 23.795], [3.922, 0.486, 18.168], [5.68, 0.634, 22.269], [9.181, 7.323, 23.795], [5.696, 0.438, 20.085], [9.122, 8.294, 19.749], [3.929, 4.469, 21.788], [0.472, 9.247, 19.685], [7.43, 9.72, 21.783], [2.433, 7.602, 17.607], [3.929, 9.72, 21.786], [2.152, 6.0, 16.3], [2.178, 9.765, 23.743], [2.18, 0.634, 22.27], [0.431, 6.998, 21.98], [9.181, 0.635, 22.268], [5.68, 2.074, 23.794], [5.68, 4.515, 23.745], [5.648, 3.218, 19.758], [9.206, 5.691, 20.053], [7.43, 3.219, 23.37], [3.931, 1.747, 21.98], [5.717, 1.131, 16.371], [3.93, 6.996, 21.983], [7.428, 4.47, 21.786], [2.178, 4.514, 23.746], [7.388, 4.269, 19.615], [9.181, 5.884, 22.27], [7.467, 9.478, 19.669], [7.732, 4.378, 14.658], [9.459, 1.538, 16.566], [9.219, 1.611, 18.562], [3.986, 4.538, 19.683], [9.18, 4.513, 23.743], [0.642, 2.506, 18.888], [0.521, 0.202, 16.034], [5.681, 9.765, 23.743], [0.275, 4.325, 19.704], [9.083, 6.857, 18.209], [3.931, 3.219, 23.371], [3.272, 2.914, 18.805], [7.137, 9.832, 15.983], [4.278, 8.441, 17.87], [5.337, 6.525, 16.069], [10.334, 4.97, 17.803], [3.717, 0.138, 15.858], [2.189, 1.53, 18.513], [7.431, 0.327, 18.173], [9.617, 6.724, 16.038], [4.252, 5.069, 16.153], [9.638, 2.21, 13.993], [8.402, 6.204, 14.004], [5.134, 9.124, 15.372], [7.396, 2.733, 15.736], [1.995, 1.485, 16.669], [1.561, 2.651, 13.196], [0.487, 7.631, 18.247], [5.612, 7.766, 14.188], [4.386, 1.817, 10.23], [3.626, 5.889, 11.942], [7.306, 8.059, 14.55], [0.399, 5.474, 16.126]]}, "structure_after_r2SCAN": {"cell_angstrom": [10.5, 10.5, 29.0], "elements": "O O O O O Si O Si O O O O Si O Si O Si O Si O O O O Si O Si Si Si O Si O O O Si O Si Si O Si Si O O Si O O Si O Si O O O O O O O Si Si O O O O Si O O O O O O Si O O Si O O O O Hf O Hf Hf Hf Hf O O O O O O O Hf O O O O O O Hf O Hf Hf O O O O O O Hf O O O O Hf O Hf O O O Hf O Hf O O O O Hf O O O O O Hf Hf Hf O O Hf Hf O O Hf O Hf Hf Hf O Gd O O O Gd Ti O O Ti O Gd O Gd O O O Ti O O O Ti", "tags": "1110100010101001100111111110100100011111110100100011001110100000010000101121112222212122212111212212111121221121212122222211221222121111121121121111111111111111111111", "positions_angstrom": [[3.444, 1.061, 12.606], [2.734, 7.503, 9.78], [5.006, 8.734, 12.589], [7.817, 4.798, 7.971], [10.139, 3.986, 12.068], [1.522, 1.25, 6.22], [5.402, 3.393, 7.714], [4.64, 0.647, 6.351], [-0.028, 10.486, 17.942], [2.52, 8.545, 5.4], [3.884, 4.903, 9.672], [1.077, 5.396, 6.7], [4.391, 0.392, 9.377], [9.558, 6.74, 7.932], [8.636, 4.002, 6.814], [9.678, 0.953, 9.47], [1.82, 1.024, 12.768], [3.071, 0.876, 6.106], [10.462, 2.067, 8.573], [1.603, 0.236, 14.166], [9.388, 9.958, 14.535], [7.884, 7.015, 9.748], [5.882, 0.764, 12.045], [0.22, 4.311, 10.58], [0.949, 0.408, 11.525], [2.904, 5.995, 10.436], [4.667, 1.837, 11.829], [1.106, 8.886, 6.117], [5.739, 5.935, 13.244], [4.436, 5.568, 5.719], [0.708, 10.421, 5.657], [0.652, 2.998, 9.744], [4.964, 9.688, 5.717], [10.241, 6.297, 6.512], [1.336, 2.779, 5.614], [8.515, 7.972, 10.945], [4.498, 4.917, 12.887], [8.909, 0.535, 11.987], [8.807, 0.661, 13.583], [9.972, 0.09, 10.834], [3.743, 4.639, 14.306], [9.416, 4.905, 9.902], [2.011, 4.146, 6.246], [9.701, 9.034, 10.481], [1.316, 8.785, 7.744], [4.153, 4.334, 8.198], [7.348, 0.903, 14.208], [5.995, 3.208, 6.189], [0.04, 7.7, 5.734], [4.352, 5.691, 7.339], [1.416, 5.378, 10.557], [9.057, 7.006, 12.082], [7.597, 3.036, 6.084], [9.241, 5.176, 5.845], [2.905, 10.226, 9.292], [0.104, 3.246, 13.407], [5.888, 9.662, 11.589], [9.753, 3.099, 7.555], [7.318, 8.95, 11.472], [5.626, 4.54, 5.324], [3.855, 8.33, 7.639], [4.02, 8.399, 6.009], [4.667, 7.1, 5.273], [5.421, 1.825, 5.585], [1.115, 1.322, 7.765], [5.279, 9.752, 10.091], [2.792, 3.655, 7.6], [5.012, 0.698, 7.935], [2.661, 8.774, 8.661], [3.067, 4.83, 5.205], [4.871, 3.393, 12.301], [8.626, 5.834, 8.9], [1.836, 0.358, 19.91], [7.206, 2.833, 17.885], [1.855, 2.059, 23.586], [1.77, 5.293, 19.94], [3.742, 9.589, 19.436], [5.452, 8.356, 19.661], [7.105, 8.456, 23.159], [1.854, 5.87, 22.063], [0.105, 8.457, 23.161], [0.105, 3.206, 23.161], [7.105, 6.983, 21.771], [7.087, 5.653, 17.95], [0.104, 9.708, 21.576], [0.187, 4.323, 14.606], [0.106, 1.735, 21.771], [5.356, 7.311, 23.585], [0.105, 4.458, 21.578], [5.444, 6.987, 18.091], [8.853, 9.75, 23.532], [3.583, 5.95, 18.009], [1.713, 9.22, 16.313], [7.164, 8.192, 17.628], [8.854, 2.059, 23.584], [8.859, 0.292, 19.976], [3.606, 8.456, 23.162], [7.104, 1.734, 21.77], [5.392, 1.726, 18.154], [5.354, 5.87, 22.063], [4.674, 3.711, 16.915], [8.736, 3.151, 19.803], [5.391, 5.719, 19.883], [2.056, 8.399, 19.407], [1.854, 7.31, 23.587], [3.618, 0.557, 17.972], [5.354, 0.621, 22.06], [8.855, 7.309, 23.586], [5.366, 0.432, 19.901], [8.817, 8.286, 19.561], [3.603, 4.456, 21.58], [0.153, 9.244, 19.486], [7.104, 9.707, 21.575], [2.141, 7.646, 17.452], [3.603, 9.706, 21.578], [1.899, 6.046, 16.146], [1.852, 9.751, 23.535], [1.854, 0.621, 22.061], [0.105, 6.984, 21.772], [8.855, 0.621, 22.06], [5.354, 2.06, 23.586], [5.354, 4.502, 23.537], [5.319, 3.208, 19.57], [8.905, 5.676, 19.864], [7.104, 3.206, 23.161], [3.605, 1.734, 21.772], [5.468, 1.204, 16.161], [3.604, 6.983, 21.775], [7.102, 4.457, 21.578], [1.852, 4.501, 23.538], [7.065, 4.262, 19.432], [8.855, 5.87, 22.062], [7.152, 9.459, 19.489], [7.869, 4.192, 14.338], [9.087, 1.447, 16.412], [8.892, 1.603, 18.411], [3.661, 4.533, 19.48], [8.854, 4.499, 23.534], [0.26, 2.504, 18.668], [0.259, 0.195, 15.85], [5.355, 9.752, 23.534], [-0.029, 4.299, 19.53], [8.788, 6.845, 18.048], [3.605, 3.206, 23.162], [2.786, 2.933, 18.785], [6.944, 9.861, 15.839], [3.986, 8.482, 17.699], [5.048, 6.492, 15.956], [10.056, 4.993, 17.664], [3.462, 0.198, 15.642], [1.819, 1.508, 18.329], [7.094, 0.327, 18.024], [9.316, 6.664, 15.848], [3.881, 5.078, 16.09], [9.742, 1.973, 13.929], [8.118, 6.187, 13.803], [4.893, 9.125, 15.244], [7.264, 2.702, 15.557], [1.66, 1.531, 16.469], [1.534, 2.608, 13.012], [0.17, 7.661, 18.032], [5.353, 7.736, 14.12], [4.32, 1.78, 10.232], [3.546, 5.854, 11.934], [7.049, 8.049, 14.448], [0.149, 5.463, 15.992]]}, "run_times": ["melt and quench of 2 cells with the learned potential PET-MAD, 64 runs (166 atoms): 3,699 to 5,642 s each on 4 vCPUs (AMD EPYC).", "r²SCAN relaxation in VASP, 128 runs (166 atoms): 1,316 to 18,866 s each on 16 vCPUs (AMD EPYC, Intel Xeon).", "HSE06 single point in VASP, 4 runs (166 atoms): 1,279 to 2,992 s each on 16 vCPUs (AMD EPYC, Intel Xeon)."]}